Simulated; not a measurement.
{"formula": "Ta2SiH", "space_group": "I4/mcm", "property": "optical response and colour of a metal", "method": {"name": "r²SCAN", "program": "dft", "known_error": "In our tests on 21 metals, its reflectance near 633 nm missed the measured one by 4 percentage points in the median, but by 19 to 28 in copper, TiN and AuAl₂, and in an earlier test by 38 in VN."}, "notes": ["The spectrum is that of independent particles, without local fields or spin–orbit coupling. The free electrons' damping isn't calculated, but taken as 0.1 eV. The transitions between bands are smeared by 0.1 eV, and their lifetimes, which would smooth peaks and dips, are left out.", "A reflectance is a flat surface's at normal incidence, and the colour is that of its mirror reflection in daylight. They and ε are means over polarisations. The film is free-standing and has that mean ε, and the sunlight is AM1.5G. The sphere is far smaller than the wavelength, and a value for a range is a mean over photon energy.", "The lowest plasmon is taken as the first energy at which ε₁ rises through zero with an ε₂ under 2, or under 5 if that zero is sharp. The strongest peak of energy loss can lie far higher. Over 8 eV ε₁ often grazes zero, so the plasmon can be many eV wide, and another zero could have counted. Its energy hasn't been tested against measurement."], "structure": {"cell": {"a": 6.185, "c": 5.196}, "sites": [["Ta", "8h", 0.1672, 0.6672, 0], ["Si", "4a", 0, 0, 0.25], ["H", "4b", 0, 0.5, 0.25]], "relaxed_in": "r²SCAN", "starting_structure": "a guess, made by putting other elements into another crystal's structure, and relaxing or resizing it with learned potentials"}, "values": {"unscreened_plasma_energy_of_free_electrons_eV": 4.61, "least_unscreened_plasma_energy_over_polarisations_eV": 4.16, "polarisation_of_plasmon_and_onset": "along c", "lowest_plasmon_eV": 21.59, "interband_onset_eV": null, "reflectance_percent": {"450 nm": 49, "550 nm": 50, "633 nm": 48, "650 nm": 48}, "permittivity_at_633_nm": {"ε1": 6.5, "ε2": 21}, "interband_ε2": {"0.5 eV": 35, "0.75 eV": 28, "1 eV": 27, "1.25 eV": 24, "1.5 eV": 22, "2 eV": 21, "3 eV": 17, "5 eV": 9.5}, "colour_CIELAB": {"L*": 76, "a*": -1, "b*": 0, "C*": 1}, "sunlight_absorbed_by_an_opaque_piece_percent": 45, "daylight_through_a_10_nm_film_percent": 22, "width_of_hyperbolic_range_eV": 0.0, "absorption_of_a_small_sphere_in_water_um2_per_um3": {"400 to 700 nm": 11, "700 to 1350 nm": 6.0}, "mean_interband_ε2_from_800_to_2500_nm": 27}, "ground_state": {"method": "r²SCAN", "program": "dft", "energy_above_hull_meV_per_atom": 0, "magnetic_order": "none"}, "notes_on_the_results": {"notes": ["The free electrons' plasma energy is 4.61 eV (4.2 across c and 5.4 along c). The plasmon is given for light polarised along c, where the crystal conducts best. That polarisation's ε₁ first rises through zero at 1.73 eV, but with an ε₂ of 9.6 that is too damped to count as a plasmon. The lowest zero that is sharp, or has little loss, is the plasmon at 21.59 eV.", "Up to 8 eV, the mean ε₂ of the transitions between bands has a local peak of 12 at 7.1 eV. For light polarised along c, the ε₂ of the transitions between bands is already over 1 at 0.3 eV, the lowest energy that is looked at, so no onset is given. A clear window, in which it stays under 1 just above the plasmon, is looked for only where the plasmon lies under 5 eV.", "At 633 nm, by axis, ε is 7.5 + 27i across c and 4.5 + 9.0i along c. Depending on the polarisation, it reflects 55% across c and 34% along c, a contrast of 21 points.", "The absorption of a small sphere of it in water has no strong, clear peak between 0.5 and 5 eV, but rises to 48 μm² per μm³ by 5 eV. The sphere's plasmon needs ε₁ near −3.5 and a small ε₂.", "From 4.46 eV to 5.48 eV, ε₁ is negative for one polarisation and positive for another, and that is the widest of several such stretches. But to count as hyperbolic it has to be larger in size than ε₂ in both, and no such range is 0.05 eV wide. Within that stretch it comes nearest at 5.28 eV, where ε is −0.93 + 8.5i across c and 3.3 + 9.5i along c."]}, "run_times": {"this_property": ["r²SCAN single point with independent-particle optics (8 atoms, 9×9×9 k-mesh, 87 bands, k·p interpolation between the k-points): 32 s on 4 vCPUs (AMD EPYC)."]}}